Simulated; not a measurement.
{"formula": "Mo2C", "space_group": "P-31m", "property": "dilute substitutional solute", "of": {"solute": "Ag"}, "method": {"name": "r²SCAN supercell, relaxed in a fixed cell and corrected for its strain", "program": "dft", "known_error": "In pure non-magnetic metals, plain r²SCAN missed 22 measured heats of solution by 0.13 eV on average and up to 0.5, 32 changes of volume by 0.6 Å³ and up to 3.8, with transition metals' the worst, and 18 bindings with a vacancy by 0.07 eV and up to 0.2, and all three heats at saturation were 0.3 to 0.7 eV too high; no compound was checked."}, "notes": ["One atom of Ag took the place of one of Mo or C in a supercell of 72 atoms that repeats every 9.5 Å, and the atoms were relaxed in the fixed cell. Each of three unlike sites was calculated.", "An element's sites are numbered in the order in which the structure lists them."], "caution": "Some of these results are doubtful; see the notes after them.", "structure": {"cell": {"a": 5.214, "c": 4.756}, "sites": [["Mo", "6k", 0.3333, 0, 0.2485], ["C", "1a", 0, 0, 0], ["C", "2d", "1/3", "2/3", 0.5]], "relaxed_in": "r²SCAN", "starting_structure": "a calculated one from the Open Quantum Materials Database"}, "values": {"replaces": "Mo", "heat_of_solution_from_its_element_eV": 2.49, "chemical_potential_of_the_replaced_atom_for_that_heat_from_its_element_eV": -0.02, "heat_of_solution_at_saturation_eV": 2.49, "change_of_volume_Å3_per_solute_atom": 3.0}, "ground_state": {"method": "r²SCAN", "program": "dft", "energy_above_hull_meV_per_atom": 19, "magnetic_order": "none"}, "notes_on_the_results": {"notes": ["Its heat of solution on Mo is 2.49 eV, counted from fcc Ag (space group Fm-3m). That is for the growth of the host that favours the solute most, with a chemical potential, counted from the element at 0 K, of −0.02 eV for Mo, in equilibrium with solid MoC from the Materials Project. The heat would be 5.45 eV on C1 and 6.16 eV on C2, in the growth that favours each. So those differences needn't be site preferences. The Ag prefers the site of Mo to that of C1 by 3.00 eV where the host is grown poorest in Mo, and the site of Mo to that of C1 by 2.94 eV where it is poorest in C. None of the compounds of Ag that were calculated would form first in that growth, so the heat at saturation is the same. The higher the heat at saturation, the less dissolves.", "With the Ag on Mo, relaxing moves the nearest atoms: 3 C by 0.08 Å outwards. The Ag ends 0.22 Å off the site, and as nearest neighbours has 3 C at 2.19 to 2.26 Å. By the cell's stress and the host's bulk modulus, each atom of Ag would swell the crystal by 3.0 Å³, or 24% of a mean atom's volume. The Ag has next to no moment.", "On C1 the Ag would change the volume by +11.1 Å³, ends 2.02 Å off the site, and has 6 Mo at 2.48 to 2.63 Å. On C2 it would change the volume by +16.5 Å³, ends 0.90 Å off the site, and has 6 Mo at 2.42 to 2.80 Å and 2 C at 2.77 Å.", "No site between the atoms was calculated. Each cell was relaxed again after the Ag had been pushed 0.3 Å off its place, so that no symmetry could hold it. That lowered the cell's energy by 2.06 eV for the lone Ag on C1 and 0.73 eV for the lone Ag on C2, and the results above are for those forms. A lower form may still have been missed. Zero-point motion and the entropy of vibrations are left out.", "The remaining notes are on the crystal's structure and ground state.", "The crystal lies 19 meV per atom above another structure of this formula, one from the Materials Project in space group Pbcn."]}, "run_times": {"this_property": ["Choice of a supercell: 2 s on 16 vCPUs (AMD EPYC).", "r²SCAN single point, 2 runs (9 atoms, 1,536 k-points): 3 s each on one H100 GPU.", "r²SCAN single point, 10 runs: from 9 s (9 atoms, 1,536 k-points) to 6.7 min (72 atoms, 192 k-points) on 16 vCPUs, summing to 29 min.", "r²SCAN single point (72 atoms, 3×3×3 k-mesh, spin-polarised): 4.0 min on 4 vCPUs (AMD EPYC 9R45).", "r²SCAN relaxation in a fixed cell, 10 runs (72 atoms, 3×3×3 k-mesh): from 42 s (5 steps) to 5.2 min (14 steps) on 16 vCPUs (AMD EPYC), summing to 22 min.", "r²SCAN relaxation in a fixed cell (72 atoms, 3×3×3 k-mesh, 5 steps): 4 s on one H100 GPU.", "Together these used 14 vCPU-hours and 10 s of an H100.", "Its runs, timed or not, include those on the perfect crystal, but not any shared ones behind its elements' energies and its competing phases."]}}